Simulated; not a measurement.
{"formula": "Bi2ZnB2O7", "space_group": "Pba2", "property": "the electronic and static permittivities, Born charges and optical vibrations at Γ", "method": {"name": "the dielectric response, starting from the crystal as relaxed in B3LYP", "program": "our DFT code", "run_in": "B3LYP", "by_quantity": ["birefringence: B3LYP, of the electrons alone, at long wavelengths; in size", "refractive index: B3LYP, of the electrons alone, at long wavelengths"], "in_general": "Perturbation theory gives the electronic permittivity and, except in most magnets, the Born charges. Where it can't take the ground state's functional, another stands in. Harmonic vibrations give the ions' part. Against measurements, r²SCAN's electronic permittivity was typically 5% off (HSE06's 2%), at worst 31% high or 66% low, and the top frequency 3%. Across 120 crystals, r²SCAN's static permittivity was typically 4% off below 20, and 21% above. Our DFT code gives the electrons' response and force constants. A repeat uses VASP. Our own scripts take slopes where runs give only forces or Berry phases, impose symmetry and sum rules, find the modes, and apply Gonze and Lee's formulas.", "caveats": ["Our DFT code calculated the response to a field and the vibrations at Γ by perturbation theory in B3LYP, for the relaxed crystal. The force constants come from a coarser k-mesh than usual, and are corrected by the change that r²SCAN shows between the two. The field's k-mesh was a little too coarse. So the response is corrected by two thirds of the change that r²SCAN shows from that mesh to a converged one, since HSE06's electronic permittivity changed by about that share in our tests."]}, "structure": {"cell": {"a": 10.964, "b": 11.181, "c": 4.946}, "sites": [["Bi", "4c", 0.019, 0.191, 0], ["Bi", "4c", 0.1819, 0.5369, 0.0006], ["Zn", "4c", 0.2427, 0.2625, 0.5093], ["B", "4c", 0.014, 0.6259, 0.4564], ["B", "4c", 0.115, 0.9804, 0.4933], ["O", "2a", 0, 0, 0.6132], ["O", "2b", 0, 0.5, 0.3691], ["O", "4c", 0.0206, 0.6421, 0.749], ["O", "4c", 0.0869, 0.3011, 0.3306], ["O", "4c", 0.129, 0.6713, 0.3154], ["O", "4c", 0.1362, 0.025, 0.2431], ["O", "4c", 0.1949, 0.9161, 0.6417], ["O", "4c", 0.2008, 0.177, 0.8418]], "relaxed_in": "B3LYP", "starting_structure": "a measured one from the Crystallography Open Database"}, "values": {"electronic_permittivity": 4.0, "static_permittivity": 21.6, "refractive_index": 2.0, "birefringence": 0.073, "lowest_optical_vibration_at_Γ_in_cm⁻¹": 45, "highest_vibration_at_Γ_without_the_longitudinal_shift_in_cm⁻¹": 1366, "highest_vibration_at_Γ_with_the_longitudinal_shift_in_cm⁻¹": 1407}, "notes_on_the_results": {"notes": ["Our DFT code calculated the response to a field and the vibrations at Γ by perturbation theory in B3LYP, for the relaxed crystal. The force constants come from a coarser k-mesh than usual, and are corrected by the change that r²SCAN shows between the two. The field's k-mesh was a little too coarse. So the response is corrected by two thirds of the change that r²SCAN shows from that mesh to a converged one, since HSE06's electronic permittivity changed by about that share in our tests. Uncorrected, its mean is 3.93.", "Electronic permittivity ε∞, with the ions held: 4.14 along a, 3.85 along b and 4.00 along c, with a mean of 4.00. Well below the gap and above the vibrations, the mean gives a refractive index of 2.000, and the birefringence is 0.073.", "Born charges in e, as means over directions, with their range over an element's sites: Bi +3.98 to +4.25, Zn +2.26, B +2.35 to +2.72, O −2.39 to −2.09.", "Static permittivity, with the ions free and the cell held: 36.0 along a, 15.3 along b and 13.5 along c, with a mean of 21.6. Of the 17.6 that the ions add to the mean, 5.89 comes from the vibration at 45 cm⁻¹ (kinetic energy 83% Bi and 11% O) and 1.61 from that at 98 cm⁻¹ (41% Bi, 39% O and 14% Zn). The polar vibrations' mean frequency, weighted by what each adds and taken over inverse squares, is 70 cm⁻¹.", "Optical vibrations at Γ, without the longitudinal shift, run from 45 to 1366 cm⁻¹, and number 141. The lowest one's kinetic energy is 83% Bi and 11% O, and the highest one's 74% B and 26% O. With the field that a long polar wave brings, the highest frequency in any direction is 1407 cm⁻¹."]}, "run_times": {"this_calculation": ["Our DFT code, B3LYP DFPT Γ-point phonons with their ground state (48 atoms, 8 k-points): 88 min on 32 vCPUs (AMD EPYC).", "Our DFT code, r²SCAN DFPT Γ-point phonons with their ground state, 2 runs (48 atoms): 16 min (8 k-points) and 46 min (16 k-points) on 16 vCPUs (AMD EPYC).", "Our DFT code, B3LYP single point (48 atoms, 4 k-points): 2.7 min on 16 vCPUs (AMD EPYC).", "Our DFT code, B3LYP DFPT permittivity and Born charges with their ground state (48 atoms, 4 k-points): 16 min on 16 vCPUs (Intel Xeon).", "Our DFT code, r²SCAN DFPT permittivity and Born charges with their ground state, 2 runs (48 atoms): 90 s (4 k-points) and 7.0 min (16 k-points, 128-point k-mesh for the field's response in a reduced basis) on 16 vCPUs (AMD EPYC).", "Together these used 71 vCPU-hours."]}}